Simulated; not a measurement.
{"formula": "N2SeS2O2", "space_group": "C2/c", "property": "band gap", "method": {"name": "HSE06, without phonons or spin–orbit coupling, but for the values that name the coupling", "program": "dft", "known_error": ""}, "notes": ["HSE06's band edges were sought on its k-mesh, at points where the ground state's bands lie at or near their edges, and where its own levels pointed to a narrower gap. So a place that symmetry doesn't fix is usually taken from those bands, and is only rough.", "Coordinates of k are in the reciprocal axes of the conventional cell."], "structure": {"cell": {"a": 16.159, "b": 4.429, "c": 6.869, "beta": 98.18}, "sites": [["N", "8f", 0.074, 0.0932, 0.1921], ["Se", "4e", 0, 0.3764, 0.25], ["S", "8f", 0.1579, 0.1686, 0.1234], ["O", "8f", 0.1778, 0.4893, 0.0999]], "relaxed_in": "r²SCAN+rVV10", "starting_structure": "a calculated one from the Materials Project"}, "values": {"band_gap_eV": 2.32, "gap_type": "indirect", "valence_top_at": "zone-boundary point k = (1, 0, 0)", "conduction_bottom_at": "near k = (1, 0.33, 0)", "least_direct_gap_eV": 2.35, "least_direct_gap_at": "zone-boundary point k = (1, 0, 0)", "band_gap_with_spin_orbit_eV": 2.32}, "ground_state": {"method": "r²SCAN+rVV10", "program": "dft", "energy_above_hull_meV_per_atom": 361, "band_gap_eV": 1.65, "magnetic_order": "none"}, "notes_on_the_results": {"notes": ["Spin–orbit coupling doesn't change the gap in r²SCAN on this structure, and so is taken not to change HSE06's."]}, "run_times": {"this_property": ["HSE06 single point with band energies (14 atoms, 48 k-points, bands at 2 k-points): 17 s on 16 vCPUs (AMD EPYC).", "r²SCAN single point, 2 runs (14 atoms): 8 s (48 k-points) and 22 s (196 k-points) on 4 vCPUs (Intel Xeon 6975P-C).", "r²SCAN single point with band energies (14 atoms, 48 k-points, bands at 89 k-points): 7 s on 16 vCPUs (Intel Xeon 6975P-C).", "r²SCAN single point with band energies (14 atoms, 48 k-points, bands at 14 k-points): 31 s on 4 vCPUs (AMD EPYC 7R43).", "r²SCAN+SOC single point with band energies (14 atoms, 48 k-points, with a search for the band edges over many further k-points): 18 s on 16 vCPUs (Intel Xeon).", "Together these used 15 vCPU-minutes.", "Of these, the runs added for a study of the band edges with spin–orbit coupling (methods run: r²SCAN, r²SCAN+SOC) used 11 vCPU-minutes.", "A calculation may also rest on runs that weren't added for it."]}}